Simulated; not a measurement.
{"formula": "Fe4O5", "space_group": "Cmcm", "property": "the elastic constants, and the bulk, shear and Young's moduli, in a hybrid", "method": {"name": "small strains in a hybrid, starting from the crystal as relaxed in r²SCAN0", "program": "dft", "run_in": "r²SCAN0", "in_general": "The crystal is strained slightly along each independent direction, in the hybrid that relaxed it and its own magnetic order. Each cell's atoms are relaxed on a coarse k-mesh, and r²SCAN's change of stress on a fine one corrects for that, except in a magnetic or correlated insulator, or where a strain nearly closes r²SCAN's gap. The moduli are Hill's means at 0 K. The DFT code relaxes the crystal and each strained cell's atoms, and gives the stresses. Our own scripts combine them and fit the constants.", "caveats": ["Those differ slightly, which adds to the error of any difference between the runs, and can by itself fail a check."]}, "caution": "Some of these results are doubtful; see the notes after them.", "structure": {"cell": {"a": 2.858, "b": 9.851, "c": 12.514}, "sites": [["Fe", "4a", 0, 0, 0], ["Fe", "4c", 0, 0.4932, 0.25], ["Fe", "8f", 0, 0.262, 0.6169], ["O", "4c", 0, 0.8346, 0.25], ["O", "8f", 0, 0.0932, 0.1416], ["O", "8f", 0, 0.3555, 0.0464]], "relaxed_in": "r²SCAN0", "starting_structure": "a measured one from the Crystallography Open Database"}, "values": {"bulk_modulus_in_GPa": null, "shear_modulus_in_GPa": null, "Young's_modulus_in_GPa": null}, "notes_on_the_results": {"notes": ["There are no reliable elastic constants in r²SCAN0. A strained cell lies 1.9 meV per atom lower than it would if its stress were linear in the strain, so the stresses give no reliable elastic constants. That can happen where a strain lets an open shell's orbitals or spins settle into another state, or where the crystal is near an instability.", "A linear fit to the stresses all the same gives, in GPa, C₁₁ = 379, C₁₂ = 118, C₁₃ = 132, C₂₂ = 356, C₂₃ = 146, C₃₃ = 302, C₄₄ = 73.2, C₅₅ = 46.6, C₆₆ = 84.8 (atoms relaxed under strains of about 2%, x along a and y in the plane of a and b, averaged over magnetic domains). Hill's mean of those gives a bulk modulus of 203 GPa and a shear modulus of 79.5 GPa. These numbers may be far off, and don't count as results."]}, "run_times": {"this_calculation": ["r²SCAN relaxation in a fixed cell for the elastic constants, 9 runs (18 atoms, 1,296 k-points, spin-polarised): from 13 min (10 steps) to 57 min (12 steps) on 16 vCPUs, summing to 3.7 h.", "r²SCAN0 relaxation in a fixed cell for the elastic constants, 9 runs (18 atoms, 24 k-points, spin-polarised): from 11 min (6 steps) to 56 min (11 steps) on 16 vCPUs, summing to 3.6 h.", "r²SCAN single point for the elastic constants, 17 runs (18 atoms, spin-polarised): from 18 s to 33 s (both of those: 40 k-points) on 4 vCPUs, summing to 7.0 min.", "r²SCAN single point for the elastic constants, 9 runs (18 atoms, 1,296 k-points, spin-polarised): 1.7 to 7.5 min each on 16 vCPUs, summing to 31 min.", "r²SCAN0 single point for the elastic constants, 7 runs (18 atoms, 40 k-points, spin-polarised): 4.8 to 13 min each on 16 vCPUs (AMD EPYC), summing to 53 min.", "r²SCAN0 single point for the elastic constants (18 atoms, 40 k-points, spin-polarised): 79 s on 16 vCPUs (AMD EPYC).", "Together these used 141 vCPU-hours."]}}